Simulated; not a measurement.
{"material": "amorphous SiO₂/largely crystalline HfO₂ with an oxide layer of 75% P and 25% Ba", "family": "dipole layers between amorphous silica and largely crystalline hafnia", "design": {"dopant": "P", "codopant": "Ba", "share": 25}, "added_cations_1e14_per_cm2": {"Ba": 1.81, "P": 5.44}, "method": "Learned potentials made this structure. NEP89 quenched the two films, and PET-MAD relaxed them, and then, with every mass set to 25 u, melted the middle of the stack at 5000 K, held it at 3200 K for 4.5 ps, cooled it to 1400 K in 9 ps and then to 100 K, and relaxed it. r²SCAN at 500 eV (PAW, Γ point, dipole correction) then relaxed it for up to 12 steps, towards 0.12 eV/Å. Atoms tagged 0 stayed where the potentials put them, and those tagged 2 moved as one body. The undoped stacks' and crystalline oxides' values were calculated beforehand in the DFT code, with the same PAW files. A threshold shift is the vacuum step of a blank, which is the same stack with a layer of HfO₂, less this stack's. In trials with P alone, no chain of bonds joined the silica to the hafnia in 3 of 16 cells. The shift of such a cell is that of two separate faces with the oxide between them, and not of a bonded gate stack.", "check_against_measurements": "This method missed its check: for six elements, differences between mean shifts were 0.32 V off, where 0.25 was allowed and predicting no change gives 0.44. That supports a large change's direction, and not its size. The other quantities are unchecked. No measured shift was compared for Ba. No measured shift was compared for P.", "limits": "There is no silicon channel, gate metal or fixed charge, and the layer was put at the interface by hand. The potentials have no explicit long-range electrostatics. PET-MAD's energies favour large dipoles more than r²SCAN's do, so it probably exaggerates differences between layers. The slab's free faces can set its gap. The melt's height is fixed by an assumed volume for each oxide, which the added thickness mostly repeats.", "note": "This is one small glass. Its step scatters from glass to glass by 0.6 to 1.2 V, depending on the layer, so only the mean of many is a prediction. A state's shares are as the DFT code divides it among the atoms, and another division would give other shares.", "zero_of_the_shifts": "The blank only adds HfO₂ to HfO₂, which should shift nothing, yet its vacuum step lies 0.26 ± 0.05 V from that of the stack with no layer, for an unknown cause. So the zero of these shifts is unsure by about that much, and those from the blank were mostly more negative than the measured ones.", "threshold_shift_of_all_cells_V": {"mean": -0.817, "standard_error": 0.097, "cells": 127, "mean_from_the_stack_with_no_layer": -0.553}, "r2SCAN": {"vacuum_step_hafnia_less_silica_eV": -1.101, "slab_gap_eV": 4.043, "highest_filled_state_shares": {"O": 0.96, "Si": 0.0, "Hf": 0.04, "Ba": 0.0, "P": 0.0}, "lowest_empty_state_shares": {"O": 0.39, "Si": 0.0, "Hf": 0.61, "Ba": 0.0, "P": 0.0}, "threshold_shift_V": 0.217, "largest_force_left_eV_per_angstrom": 0.721, "dopants": {"Ba": {"effective_coordination_number": 3.75, "oxygen_bond_angstrom": 2.667, "share_of_its_oxygens_on_Si": 0.22, "share_of_its_oxygens_on_Hf": 0.44}, "P": {"effective_coordination_number": 3.94, "oxygen_bond_angstrom": 1.538, "share_of_its_oxygens_on_Si": 0.09, "share_of_its_oxygens_on_Hf": 0.74}}, "Si_O_Si_bridges": 46, "oxygens_on_one_Si": 4, "O_O_bonds": 0}, "structure_from_the_learned_potentials": {"cell_angstrom": [10.5, 10.5, 30.0], "elements": "O Si O O O O Si O O O Si O O Si O O Si Si Si O O Si O O O Si Si O Si O O O Si O O Si Si O O Si O Si O Si O O O O Si Si O O Si O O Si O O Si O O O O O O O Si O O O Si O O O Hf O O O O O Hf O O Hf O O Hf O O O Hf O O O Hf O O O Hf O Hf O O O O O O O O O O O Hf O O Hf Hf Hf O O Hf O O Hf Hf Hf Hf Hf Hf Hf O O O Hf Hf Hf O O O O O O Hf O Ba O O P Ba O O O O O P P O P O O O O O O O P O P O", "tags": "0100100010110011011101001011001101001001100010000001001000010111011011111122122211121122122121122121112221121222221121222221212221111111211112121111111111111111111111111", "positions_angstrom": [[7.891, 5.193, 6.343], [9.366, 1.772, 10.376], [6.822, 0.282, 8.073], [1.609, 0.13, 8.023], [1.733, 2.119, 10.256], [0.536, 1.276, 5.902], [8.693, 3.921, 7.007], [8.406, 7.182, 8.044], [3.558, 8.912, 11.85], [0.491, 7.145, 7.937], [8.864, 4.671, 10.111], [7.834, 1.723, 9.884], [2.058, 3.404, 5.393], [9.74, 7.282, 8.983], [9.702, 6.093, 10.127], [7.077, 8.866, 9.888], [4.563, 2.6, 8.282], [2.334, 7.994, 11.398], [1.947, 5.208, 12.854], [7.332, 4.929, 10.527], [5.439, 8.671, 7.776], [9.945, 9.352, 11.182], [3.94, 5.146, 5.254], [1.858, 6.798, 5.664], [2.483, 4.851, 9.596], [4.308, 0.776, 5.953], [6.037, 5.684, 11.16], [0.927, 8.831, 11.681], [6.03, 9.64, 8.927], [7.02, 7.79, 5.87], [6.066, 9.637, 12.214], [3.994, 0.947, 12.233], [7.302, 1.797, 8.339], [9.859, 8.744, 9.677], [4.41, 7.724, 5.508], [0.564, 7.515, 6.34], [7.094, 8.607, 11.492], [9.622, 7.086, 5.712], [4.414, 2.258, 5.204], [2.707, 3.454, 10.42], [9.822, 0.506, 11.338], [1.221, 1.483, 8.826], [6.127, 2.892, 8.379], [3.434, 6.524, 5.99], [5.635, 4.82, 12.48], [3.928, 3.719, 7.327], [5.436, 10.142, 5.596], [4.317, 1.161, 7.545], [8.194, 6.815, 6.464], [3.628, 3.622, 5.738], [8.135, 2.38, 7.055], [2.35, 6.655, 12.336], [0.884, 2.815, 6.322], [3.536, 6.479, 7.6], [10.13, 1.396, 9.002], [1.424, 10.497, 6.402], [8.848, 4.271, 8.568], [2.868, 0.084, 5.665], [5.616, 8.594, 6.159], [9.576, 3.347, 10.841], [0.703, 9.109, 6.083], [2.428, 5.059, 14.441], [2.563, 3.926, 12.015], [4.893, 10.219, 9.941], [10.112, 3.799, 6.234], [4.066, 2.82, 9.809], [3.405, 6.171, 9.221], [1.507, 2.741, 7.838], [4.843, 5.932, 10.032], [8.647, 8.778, 11.995], [4.61, 10.164, 11.581], [2.614, 7.449, 9.888], [7.574, 9.412, 18.003], [10.098, 8.958, 19.841], [10.106, 0.609, 23.266], [8.358, 9.993, 22.979], [10.246, 0.96, 21.199], [6.606, 9.671, 24.791], [8.357, 7.269, 22.787], [8.354, 2.019, 22.78], [8.379, 5.003, 20.075], [9.823, 5.152, 15.103], [0.724, 0.863, 18.65], [4.855, 8.523, 24.368], [8.233, 4.234, 18.15], [10.492, 2.914, 17.3], [1.355, 8.525, 24.372], [1.354, 4.746, 22.982], [2.606, 8.01, 20.648], [4.855, 9.994, 22.977], [8.355, 3.27, 24.366], [7.101, 3.542, 20.731], [8.356, 4.744, 22.98], [6.79, 6.123, 21.129], [8.325, 5.325, 16.478], [3.106, 1.978, 24.736], [3.11, 7.229, 24.744], [9.562, 6.784, 17.162], [6.605, 5.858, 23.271], [3.036, 0.309, 21.095], [6.698, 4.188, 14.063], [3.135, 3.009, 21.089], [4.853, 4.746, 22.98], [6.602, 7.23, 24.739], [6.604, 1.978, 24.734], [4.914, 7.124, 19.743], [8.317, 1.207, 18.884], [4.852, 7.27, 22.784], [9.942, 6.064, 21.038], [4.853, 2.019, 22.78], [10.102, 1.977, 24.739], [1.355, 9.994, 22.979], [3.105, 0.609, 23.265], [1.352, 7.272, 22.79], [6.554, 0.918, 20.993], [8.579, 2.009, 20.745], [8.357, 8.522, 24.37], [8.559, 2.205, 17.042], [3.104, 9.671, 24.792], [1.352, 2.022, 22.782], [4.854, 3.27, 24.366], [10.107, 9.669, 24.795], [10.103, 7.227, 24.748], [0.691, 7.558, 20.525], [10.105, 5.86, 23.274], [9.524, 9.908, 18.132], [1.354, 3.272, 24.368], [6.607, 0.607, 23.264], [3.104, 5.86, 23.272], [6.375, 0.144, 19.084], [6.768, 5.774, 15.339], [4.671, 9.661, 18.894], [7.946, 3.484, 15.66], [3.86, 3.311, 17.96], [1.689, 1.737, 20.681], [5.109, 2.854, 20.708], [6.604, 4.418, 24.794], [4.717, 4.301, 19.334], [2.976, 4.856, 16.865], [5.024, 1.816, 18.964], [9.714, 3.509, 20.336], [10.104, 4.418, 24.796], [4.249, 8.941, 20.689], [3.103, 4.418, 24.796], [5.534, 8.538, 16.36], [0.32, 5.125, 12.852], [4.654, 0.458, 15.421], [6.408, 7.185, 20.038], [2.326, 1.446, 13.946], [4.842, 2.906, 16.238], [6.57, 7.105, 11.742], [9.453, 0.578, 16.51], [0.495, 8.749, 17.155], [6.096, 2.24, 14.311], [0.508, 7.244, 17.314], [5.554, 1.651, 15.641], [8.492, 4.289, 13.18], [1.162, 2.048, 17.733], [6.658, 1.237, 16.671], [1.072, 6.759, 18.642], [3.763, 6.906, 15.562], [0.033, 2.928, 14.021], [6.551, 8.672, 20.537], [1.989, 2.859, 18.832], [1.35, 6.613, 16.127], [2.725, 5.869, 15.776], [7.362, 6.706, 18.924], [9.909, 4.269, 13.84], [2.202, 1.781, 16.672]]}, "structure_after_r2SCAN": {"cell_angstrom": [10.5, 10.5, 30.0], "elements": "O Si O O O O Si O O O Si O O Si O O Si Si Si O O Si O O O Si Si O Si O O O Si O O Si Si O O Si O Si O Si O O O O Si Si O O Si O O Si O O Si O O O O O O O Si O O O Si O O O Hf O O O O O Hf O O Hf O O Hf O O O Hf O O O Hf O O O Hf O Hf O O O O O O O O O O O Hf O O Hf Hf Hf O O Hf O O Hf Hf Hf Hf Hf Hf Hf O O O Hf Hf Hf O O O O O O Hf O Ba O O P Ba O O O O O P P O P O O O O O O O P O P O", "tags": "0100100010110011011101001011001101001001100010000001001000010111011011111122122211121122122121122121112221121222221121222221212221111111211112121111111111111111111111111", "positions_angstrom": [[7.891, 5.193, 6.343], [9.354, 1.782, 10.369], [6.822, 0.282, 8.073], [1.609, 0.13, 8.023], [1.746, 2.092, 10.242], [0.536, 1.276, 5.902], [8.693, 3.921, 7.007], [8.406, 7.182, 8.044], [3.552, 8.885, 11.845], [0.491, 7.145, 7.937], [8.832, 4.681, 10.112], [7.824, 1.71, 9.885], [2.058, 3.404, 5.393], [9.74, 7.282, 8.983], [9.684, 6.101, 10.13], [7.089, 8.878, 9.88], [4.563, 2.6, 8.282], [2.326, 7.995, 11.356], [1.992, 5.149, 12.71], [7.287, 4.943, 10.467], [5.439, 8.671, 7.776], [9.946, 9.367, 11.169], [3.94, 5.146, 5.254], [1.858, 6.798, 5.664], [2.492, 4.852, 9.553], [4.308, 0.776, 5.953], [6.022, 5.71, 11.144], [0.933, 8.862, 11.67], [6.03, 9.64, 8.927], [7.02, 7.79, 5.87], [6.048, 9.619, 12.215], [3.952, 0.923, 12.212], [7.302, 1.797, 8.339], [9.858, 8.748, 9.673], [4.41, 7.724, 5.508], [0.564, 7.515, 6.34], [7.096, 8.617, 11.477], [9.622, 7.086, 5.712], [4.414, 2.258, 5.204], [2.711, 3.437, 10.348], [9.847, 0.524, 11.339], [1.221, 1.483, 8.826], [6.127, 2.892, 8.379], [3.434, 6.524, 5.99], [5.575, 4.889, 12.456], [3.928, 3.719, 7.327], [5.436, 10.142, 5.596], [4.317, 1.161, 7.545], [8.194, 6.815, 6.464], [3.628, 3.622, 5.738], [8.135, 2.38, 7.055], [2.287, 6.628, 12.226], [0.884, 2.815, 6.322], [3.536, 6.479, 7.6], [10.127, 1.403, 9.0], [1.424, 10.497, 6.402], [8.848, 4.271, 8.568], [2.868, 0.084, 5.665], [5.616, 8.594, 6.159], [9.548, 3.351, 10.836], [0.703, 9.109, 6.083], [2.681, 4.943, 14.187], [2.592, 3.864, 11.914], [4.888, 10.194, 9.943], [10.112, 3.799, 6.234], [4.077, 2.798, 9.799], [3.398, 6.193, 9.211], [1.507, 2.741, 7.838], [4.829, 5.986, 10.025], [8.644, 8.816, 11.991], [4.587, 10.148, 11.578], [2.598, 7.482, 9.838], [8.118, 9.54, 17.245], [10.634, 9.042, 19.124], [10.726, 0.575, 22.607], [8.978, 9.959, 22.32], [10.864, 0.898, 20.553], [7.226, 9.637, 24.132], [8.977, 7.235, 22.128], [8.974, 1.985, 22.121], [9.098, 4.936, 19.659], [9.832, 5.516, 14.887], [1.428, 1.021, 18.054], [5.475, 8.489, 23.709], [9.079, 4.373, 17.751], [11.154, 3.091, 16.766], [1.975, 8.491, 23.713], [1.974, 4.712, 22.323], [3.182, 8.224, 19.999], [5.475, 9.96, 22.318], [8.975, 3.236, 23.707], [7.736, 3.456, 20.124], [8.976, 4.71, 22.321], [7.342, 6.009, 20.46], [8.445, 5.739, 16.404], [3.727, 1.944, 24.076], [3.73, 7.195, 24.085], [9.941, 7.178, 16.787], [7.226, 5.824, 22.612], [3.688, 0.405, 20.454], [6.669, 4.358, 14.083], [3.76, 3.088, 20.508], [5.473, 4.712, 22.321], [7.222, 7.196, 24.08], [7.224, 1.944, 24.074], [5.39, 7.094, 19.148], [9.023, 1.323, 18.13], [5.472, 7.236, 22.125], [10.624, 6.12, 20.421], [5.473, 1.986, 22.121], [10.722, 1.943, 24.08], [1.975, 9.961, 22.32], [3.725, 0.575, 22.606], [1.972, 7.238, 22.13], [7.14, 0.91, 20.168], [9.194, 1.915, 20.08], [8.977, 8.488, 23.711], [9.278, 2.473, 16.306], [3.724, 9.637, 24.133], [1.972, 1.988, 22.123], [5.474, 3.236, 23.706], [10.727, 9.635, 24.136], [10.723, 7.193, 24.089], [1.288, 7.719, 19.905], [10.725, 5.826, 22.614], [10.035, 10.016, 17.404], [1.974, 3.238, 23.709], [7.227, 0.573, 22.605], [3.724, 5.826, 22.613], [6.922, 0.408, 18.159], [6.828, 6.063, 15.21], [5.362, 9.718, 18.245], [8.017, 3.885, 15.578], [4.456, 3.523, 17.351], [2.306, 1.815, 20.065], [5.708, 2.869, 20.068], [7.224, 4.384, 24.134], [5.401, 4.383, 18.735], [3.562, 5.158, 16.458], [5.444, 1.928, 18.271], [10.389, 3.447, 19.938], [10.725, 4.384, 24.137], [4.922, 9.014, 20.032], [3.723, 4.384, 24.136], [5.807, 8.522, 15.688], [0.379, 4.97, 12.743], [5.177, 0.589, 15.084], [6.885, 7.102, 19.436], [2.042, 1.319, 13.709], [5.442, 3.175, 15.513], [6.604, 7.114, 11.738], [10.103, 0.744, 15.793], [1.11, 8.901, 16.464], [6.794, 2.204, 13.818], [0.947, 7.426, 16.776], [6.115, 1.746, 15.115], [8.44, 4.576, 13.04], [1.825, 2.248, 17.206], [7.206, 1.456, 16.222], [1.625, 6.941, 18.047], [3.927, 7.074, 14.858], [-0.333, 3.058, 14.223], [7.109, 8.516, 20.004], [2.626, 3.069, 18.291], [1.608, 6.57, 15.624], [3.044, 5.985, 15.311], [7.754, 6.671, 18.219], [9.795, 4.477, 13.774], [2.846, 2.042, 16.105]]}, "run_times": ["melt and quench of 2 cells with the learned potential PET-MAD, 64 runs (169 atoms): 2,009 to 7,471 s each on 4 vCPUs (AMD EPYC, Intel Xeon).", "r²SCAN relaxation, 128 runs (169 atoms): 152 to 1,384 s each on 16 vCPUs (AMD EPYC, Intel Xeon).", "HSE06 single point, 4 runs (169 atoms): 619 to 763 s each on 16 vCPUs (AMD EPYC)."]}